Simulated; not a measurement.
{"formula": "Ba2MnNbO6", "space_group": "C2/c", "property": "magnetic ground state among collinear orders", "method": {"name": "r²SCAN+U (U = 1.7 eV on Mn)", "program": "dft", "known_error": "On oxides and halides with a U in our tests, it told rightly whether a magnet has a net moment or is an antiferromagnet in 158 of 184, missed measured ordered moments by 0.3 μB on average, and gave an order to 10 of 11 that really have none. Its competing phases and elements may have used one too. Put on one zero, their energies agreed within 0.13 meV per atom in nine of ten, but about one magnetic run in fifty ended in another state."}, "notes": ["The moments are spins alone, and a site's is that within a sphere whose radius is about 0.4 of its atom's shortest bond.", "A label such as O1 counts that element's sites, in the structure's order.", "In our tests on oxides, the gap in r²SCAN with a U missed measured ones by 0.5 eV on average, and was about as often too wide as too narrow."], "caution": "Some of these results are doubtful; see the notes after them.", "values": {"magnetic_order": "antiferromagnetic", "kind_of_order_is_decided_in_this_method": true, "net_moment_μB_per_formula_unit": 0.0, "site_moments_μB": {"Mn": [3.39, -3.39], "O1": [0.03, -0.03]}, "list_of_orders": [{"order": "the ground state's order (spins opposed in all of the Mn–Mn pairs at 5.72 Å, none at 5.80 Å and none at 5.82 Å)", "energy_meV_per_magnetic_atom": -7.4}, {"order": "spins opposed in half of the Mn–Mn pairs at 5.72 Å, all at 5.80 Å and all at 5.82 Å", "energy_meV_per_magnetic_atom": -6.4}, {"order": "parallel spins", "energy_meV_per_magnetic_atom": 0}, {"order": "spins opposed in 3/4 of the Mn–Mn pairs at 5.72 Å, half at 5.80 Å and none at 5.82 Å", "energy_meV_per_magnetic_atom": 1.2}]}, "structure": {"cell": {"a": 9.834, "b": 5.824, "c": 9.861, "beta": 107.78}, "sites": [["Ba", "8f", 0.1249, 0.2418, 0.6254], ["Mn", "4c", 0.25, 0.25, 0], ["Nb", "4e", 0, 0.2624, 0.25], ["O", "8f", 0.1185, 0.0354, 0.3701], ["O", "8f", 0.1264, 0.2673, 0.1236], ["O", "8f", 0.1266, 0.4787, 0.873]], "relaxed_in": "r²SCAN+U (U = 1.7 eV on Mn)", "starting_structure": "a calculated one from the Materials Project"}, "ground_state": {"method": "r²SCAN+U", "program": "dft", "energy_above_hull_meV_per_atom": 2}, "notes_on_the_results": {"notes": ["By their coarse meshes of k-points, the list's energies can be several meV off.", "Spins are opposed in all of the Mn–Mn pairs at 5.72 Å and in none at 5.80 Å. The spins form alternating (1 0 −1) layers, 4.0 Å apart.", "This is the lowest state found from nine collinear starts. The list's distances and energies, per Mn, are from rougher runs with fewer k-points, on the structure relaxed from parallel spins. With the full k-points, and relaxed only where that promised a gain, this state lies 7.1 meV per Mn below parallel spins. Relaxing this order promised next to no gain, so its structure is the one to which the parallel start relaxed. The list leaves out further states, from +2.9 up.", "The electrons with a U may settle in several states, and this is the lowest that a search found in this cell."]}}